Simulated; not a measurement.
{"fragment": "CH2", "formula": "CH2", "covered_by": "CH3*, 10 in the cell, or 7.4 a nm²", "face": "Ru(10-15)", "about": "Part of a network of reactions for the thermal atomic layer deposition of Ru on itself. The slab was cut from the crystal at rev-vdW-DF2's lattice (a = 2.711, c = 4.276 Å), and is 7.2 Å thick, with its lowest 50% of atoms held. It has narrow (0001) terraces, between steps of both close-packed sorts. In rev-vdW-DF2's tests of this slab with Cl, CO and an adatom, a finer k-mesh than the energies' moved an energy of adsorption by up to 0.01 eV (0.6%), a wider cell (where the site was the same) by 0.01 eV (0.6%), and more held layers by 0.13 eV (7.0%), where the percentages are of those energies' mean size.", "method": "Plane-wave PAW DFT in our DFT code. rev-vdW-DF2 made the structures and vibrations, from starts that learned potentials proposed, and r²SCAN+rVV10, optB88-vdW and RPBE are single points on those structures. optB88-vdW is close kin to rev-vdW-DF2, so their agreement shows little. RPBE has no dispersion, so it binds large fragments too weakly, to the slab and to each other. A star marks what is adsorbed. Energies are electronic, with no zero-point energy unless they say so. PET-MAD ran with D3 dispersion. The slab is Ru80, with its lowest 40 atoms held, in a cell of 1.35 nm² by 22.5 Å, with a dipole correction. Its k-mesh is 2×2 shifted for structures and 3×3 for energies, which are extrapolated from a Gaussian smearing of 0.2 eV. Each energy had a search for lower electronic states. rev-vdW-DF2's also tested for a magnet, and the other methods have spin only where it found one. In a bond or a structure the slab's atoms are marked (s) and the layer's (l), and z is from the slab's highest atom under the layer alone. Atoms count as bonded within 1.22 times the sum of their covalent radii plus 0.1 Å, and hollows of different stacking aren't told apart. Wavenumbers are with the slab held still, so by the reduced mass the stretch of a bond to one of its atoms is too low, by up to about half where that atom is much the lighter. The layer is held still too, so the stretch of a heavy atom's bond to one of its light atoms can be several times too low. The layer's copies are spectators, and whatever the equation names is added to them. Every structure has that same count, which stay whole on the slab but are arranged anew, and its energy is taken against the layer alone, as its own search arranged it, which needn't be the lowest way. What is added can squeeze the spectators into the rest of a small cell, which can cost more than on a wide face at this coverage. Only a metal atom that is added, bare or in a complex, may bond to spectators, and not if one of its ligands is their like. Any other bond to one counts as another species, and so as another step. Whether such a layer would form, or last at a process's temperature, isn't tested here.", "the_layer_alone_in_rev-vdW-DF2": {"copies_by_their_bonds": {"C to 2 Ru": 5, "C to 1 Ru": 2, "C to 3 Ru": 2, "C to 2 Ru; H to 1 Ru": 1}}, "known_errors": ["Against 9 binding energies of H, O and small molecules on Ru, Rh and Ir, derived from measurements, the mean absolute error was 0.33 eV (29% of the mean size) in rev-vdW-DF2, 0.49 (43%) in r²SCAN+rVV10, 0.33 (29%) in optB88-vdW and 0.29 (25%) in RPBE. In rev-vdW-DF2, all of them were too strong. RPBE's error is mostly that of NH₃ and two alkanes, which it binds too weakly or not at all. In rev-vdW-DF2, 7 differences between them of over 0.2 eV (0.61 on average) were 25% off, and 100% had the right sign. So rev-vdW-DF2 missed our pass mark (0.2 eV and 25%, with differences under 50% off and 85% right in sign). Trends between faces are barely tested. No measured case had a halogen, a precursor or a large ligand, or was on Mo or a compound.", "That check is of clean faces. Among spectators only two values were checked, water's binding among O on Ru and CO's barrier to burning among O on Rh (with 0.44 of a layer, against the measured 0.5), and the mean absolute error was 0.18 eV (20% of the mean size) in rev-vdW-DF2, 0.33 (37%) in r²SCAN+rVV10, 0.18 (21%) in optB88-vdW and 0.27 (30%) in RPBE. These are too few for a pass.", "A lower arrangement may exist. A fragment that is no step's reactant has seldom had such a start.", "Of 161 random states and tops on covered faces, a search twice as long from another seed found one lower by over 0.1 eV for 29 (18%), by 1.12 eV at most, and only a higher one for 25. It found one for 1 of the 2 that had none.", "In 14 random cases with no spin in the narrower cells, VASP's r²SCAN+rVV10 gave the saddles' heights over their two ends within 0.008 eV of this program's on average (1.0% of their mean size), and 0.04 eV at worst."], "search": "The learned potential PET-MAD relaxed 64 starts, and then 32 changes to the lowest. Some were set aside, as a spectator broke up (10 starts). Another learned potential relaxed the lowest again. DFT relaxed 5 of the proposed structures.", "reaction": "CH4(g) → CH2* + H2(g)", "its_energy_eV": {"covered": {"rev-vdW-DF2": 0.95, "r²SCAN+rVV10": 0.97, "optB88-vdW": 0.99, "RPBE": 1.65, "range": "0.70 eV, 61% of their mean size (0.04 eV without RPBE)", "signs": "agree"}, "clean": {"rev-vdW-DF2": 0.35, "r²SCAN+rVV10": 0.31, "optB88-vdW": 0.47, "RPBE": 0.85}}, "rise_from_the_clean_face_eV": {"rev-vdW-DF2": 0.6, "r²SCAN+rVV10": 0.66, "optB88-vdW": 0.53, "RPBE": 0.8, "range": "0.27 eV, 42% of their mean size (0.13 eV without RPBE)", "signs": "agree"}, "in_rev-vdW-DF2": {"bonded": "C to 3 Ru; H to 1 Ru", "bonded_on_the_clean_face": "C to 3 Ru; H to 1 Ru", "bonds_to_the_slab_Å": {"C1–Ru(s)": [2.06, 2.08, 2.23], "H3–Ru(s)": [1.9]}, "own_bonds_Å": {"C1–H2": 1.1, "C1–H3": 1.19}, "bader_charge_e": -0.45, "bader_charges_e": {"C1": -0.47, "H2": 0.05, "H3": -0.03}, "work_function_eV": {"the_layer_alone": 4.05, "with_it": 4.11}, "wavenumbers_cm-1": "293 377 492 558 685 747 1478 2147 2942", "to_the_nearest_spectators_Å": ["H3–H(l) 2.49", "C1–H(l) 2.59", "C1–C(l) 3.18"], "structure_Å": "C1 0.00 0.00 1.13; H2 -0.11 -0.03 2.22; H3 1.17 0.15 1.04; Ru(s) 1.02 0.14 -0.85; Ru(s) -1.20 1.20 -0.07; Ru(s) -0.93 -1.40 -0.08; H(l) 3.62 -0.13 1.43; H(l) 0.72 2.38 1.86; C(l) -1.46 -2.78 1.59"}, "run_times": ["a search for a fragment's layers with the learned potential PET-MAD (176 atoms): 7,684 s on 16 vCPUs (AMD EPYC).", "anneals by molecular dynamics, and relaxations with a learned potential, and not DFT (120 atoms): 113 s on one shared H100.", "relaxations with a learned potential, and not DFT, 2 runs (120 to 123 atoms): 2 to 3 s each on one shared H100.", "rev-vdW-DF2 relaxation of a slab in our DFT code, 9 runs (120 to 123 atoms): 115 to 386 s each on 16 vCPUs (AMD EPYC, Intel Xeon).", "rev-vdW-DF2 single point on a slab in our DFT code, with a search for lower electronic states, 5 runs (120 to 123 atoms): 38 to 620 s each on 16 vCPUs (AMD EPYC).", "a search for a fragment's poses with the learned potential PET-MAD (83 atoms): 196 s on 16 vCPUs (Intel Xeon).", "a search for a fragment's poses among spectators with the learned potential PET-MAD (123 atoms): 556 s on 16 vCPUs (Intel Xeon).", "r²SCAN+rVV10 single point on a slab in our DFT code, with a search for lower electronic states, 2 runs (120 to 123 atoms): 232 to 316 s each on 16 vCPUs (AMD EPYC, Intel Xeon).", "optB88-vdW single point on a slab in our DFT code, with a search for lower electronic states, 2 runs (120 to 123 atoms): 75 to 78 s each on 16 vCPUs (AMD EPYC, Intel Xeon).", "RPBE single point on a slab in our DFT code, with a search for lower electronic states, 2 runs (120 to 123 atoms): 95 s each on 16 vCPUs (Intel Xeon).", "rev-vdW-DF2 force constants of an adsorbate by finite differences in our DFT code (123 atoms): 407 s on 16 vCPUs (AMD EPYC)."]}